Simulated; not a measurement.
{"formula": "La3Pd5Ge", "space_group": "Imma", "property": "optical response and colour of a metal", "method": {"name": "r²SCAN", "program": "dft", "known_error": "In our tests on 21 metals, its reflectance near 633 nm missed the measured one by 4 percentage points in the median, but by 19 to 28 in copper, TiN and AuAl₂, and in an earlier test by 38 in VN."}, "notes": ["The spectrum is that of independent particles, without local fields or spin–orbit coupling. The free electrons' damping isn't calculated, but taken as 0.1 eV. The transitions between bands are smeared by 0.1 eV, and their lifetimes, which would smooth peaks and dips, are left out.", "A reflectance is a flat surface's at normal incidence, and the colour is that of its mirror reflection in daylight. They and ε are means over polarisations. The film is free-standing and has that mean ε, and the sunlight is AM1.5G. The sphere is far smaller than the wavelength, and a value for a range is a mean over photon energy.", "r²SCAN misplaces the f levels of La, so the transitions from or to them are unreliable.", "The lowest plasmon is taken as the first energy at which ε₁ rises through zero with an ε₂ under 2, or under 5 if that zero is sharp. The strongest peak of energy loss can lie far higher. Over 8 eV ε₁ often grazes zero, so the plasmon can be many eV wide, and another zero could have counted. Its energy hasn't been tested against measurement."], "values": {"unscreened_plasma_energy_of_free_electrons_eV": 2.34, "least_unscreened_plasma_energy_over_polarisations_eV": 2.02, "polarisation_of_plasmon_and_onset": "along a", "lowest_plasmon_eV": 10.7, "interband_onset_eV": null, "reflectance_percent": {"450 nm": 45, "550 nm": 48, "633 nm": 50, "650 nm": 50}, "permittivity_at_633_nm": {"ε1": 1.3, "ε2": 18}, "interband_ε2": {"0.5 eV": 66, "0.75 eV": 49, "1 eV": 32, "1.25 eV": 24, "1.5 eV": 20, "2 eV": 17, "3 eV": 12, "5 eV": 8.4}, "colour_CIELAB": {"L*": 75, "a*": 1, "b*": 3, "C*": 3}, "sunlight_absorbed_by_an_opaque_piece_percent": 46, "daylight_through_a_10_nm_film_percent": 28, "width_of_hyperbolic_range_eV": 0.0, "absorption_of_a_small_sphere_in_water_um2_per_um3": {"400 to 700 nm": 17, "700 to 1350 nm": 6.1}, "mean_interband_ε2_from_800_to_2500_nm": 36}, "structure": {"cell": {"a": 7.433, "b": 13.37, "c": 7.744}, "sites": [["La", "4e", 0, 0.25, 0.6289], ["La", "8h", 0, 0.0506, 0.2686], ["Pd", "4c", 0.25, 0.25, 0.25], ["Pd", "16j", 0.2031, 0.1027, 0.9355], ["Ge", "4e", 0, 0.25, 0.0293]], "relaxed_in": "r²SCAN", "starting_structure": "a calculated one from the Open Quantum Materials Database"}, "ground_state": {"method": "r²SCAN", "program": "dft", "energy_above_hull_meV_per_atom": 27, "magnetic_order": "none"}, "notes_on_the_results": {"notes": ["The free electrons' plasma energy is 2.34 eV (2.7 along a, 2.2 along b and 2.0 along c). The plasmon is given for light polarised along a, where the crystal conducts best. That polarisation's ε₁ first rises through zero at 1.13 eV, but with an ε₂ of 25 that is too damped to count as a plasmon. The lowest zero that is sharp, or has little loss, is the plasmon at 10.70 eV.", "For light polarised along a, the ε₂ of the transitions between bands is already over 1 at 0.3 eV, the lowest energy that is looked at, so no onset is given. A clear window, in which it stays under 1 just above the plasmon, is looked for only where the plasmon lies under 5 eV.", "At 633 nm, depending on the polarisation, it reflects 53% along a, 53% along b and 45% along c, a contrast of 8 points.", "The absorption of a small sphere of it in water has no strong, clear peak between 0.5 and 5 eV, but rises to 60 μm² per μm³ by 5 eV. The sphere's plasmon needs ε₁ near −3.5 and a small ε₂.", "From 3.04 eV to 3.74 eV, ε₁ is negative for one polarisation and positive for another, and that is the widest of several such stretches. But to count as hyperbolic it has to be larger in size than ε₂ in both, and no such range is 0.05 eV wide. Within that stretch it comes nearest at 3.52 eV, where ε is 1.8 + 12i along a, −1.1 + 10i along b and 1.1 + 9.3i along c."]}, "run_times": {"this_property": ["r²SCAN single point with independent-particle optics (18 atoms, 180 k-points, 90-point k-mesh for the optics, 370 bands, k·p interpolation between the k-points): 2.1 min on 16 vCPUs (Intel Xeon)."]}}